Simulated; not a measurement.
{"material": "amorphous Zn₆₄Ga₃₁In₅ oxide", "family": "amorphous oxide semiconductors", "design": {"base": "Zn", "second": "In", "second_percent": 5, "third": "Ga", "third_percent": 31, "fourth": null, "fourth_percent": 0}, "nominal_atomic_percent": {"Ga": 14.22, "In": 2.29, "O": 54.13, "Zn": 29.36}, "method": "One cell of this glass, which learned potentials quenched from the melt and DFT then relaxed. One cell's values scatter about the glass's. Springs kept the hot anions from pairing. So fast a quench leaves more disorder than a real glass has, and the composition may really crystallise or unmix. VASP then calculated the cells in r²SCAN+rVV10 at one k-point, without spin. A cell counts as relaxed if no force is over 0.15 eV/Å. A learned potential proposes how the ions follow a strain or a field, and directions in which it slides are pinned. That can leave one cell's modulus a fifth too high. The moduli are Voigt's averages, an upper bound. Neighbours are counted within 1.32 times the cation's usual distance to its three nearest anions, and their means are over the cations. The mean bond length averages each kind of bond's median. The formation energy is from the elements' crystals and molecules, whose runs had their own cutoff and k-meshes, with no correction. The electrons' responses are plain r²SCAN's. ε∞ is from our DFT code, by perturbation theory on a 3×3×3 mesh, with the cells as VASP had relaxed them. The ions' part of κ is VASP's, with Born charges from a finite field at one k-point. The spectrum is VASP's, of independent electrons on a 3×3×3 mesh, with the empty bands raised by HSE06's shift. Tauc's line is fitted where α is 30,000 to 200,000 per cm, and no gap is given where it ends well below the cells' lowest transitions. The index is at 633 nm, from our DFT code's ε∞, with that spectrum's dispersion.", "check_against_measurements": {"summary": "Against measurements on dense films and bulk glasses of oxides and oxynitrides, this method's mean error, and its root-mean-square error in a change, were: density 1% low and 5% (45 cases); Young's modulus 18% low and 21% (29 cases); index 1% high and 3% (34 cases); dielectric constant κ 3% low and 37% (76 cases); Tauc gap 13% low and 23% (31 cases, and 1 with no value). Over amorphous materials of all sorts, they were 1% high and 2% for 50 bond lengths, and 1% high and 13% for 53 coordination numbers. No formation energy or thermal conductivity was compared. Those cases had ε∞ from VASP's finite field at one k-point, so the index and κ with our DFT code's ε∞ haven't been compared with measurements.", "properties": {"density": {"bar": "met", "least_change_taken_as_resolved": "12%"}, "Young's modulus": {"bar": "missed, with an error in a change of 21% (23% among films), against a bar of 11% and 64% for predicting no change", "least_change_taken_as_resolved": "26%"}, "refractive index": {"bar": "missed, with an error in a change of 4.1% among films, against a bar of 3.5% and 19% for predicting no change", "least_change_taken_as_resolved": "7%"}, "dielectric constant κ": {"bar": "missed, with an error in a change of 37% (45% among films), against a bar of 15% and 90% for predicting no change", "least_change_taken_as_resolved": "57%"}, "mean bond length": {"bar": "missed, with an error in a change of 2.7% among films, against a bar of 2% and 22% for predicting no change", "least_change_taken_as_resolved": "4%"}, "mean coordination number": {"bar": "missed, with an error in a change of 13% (15% among films), against a bar of 10% and 69% for predicting no change", "least_change_taken_as_resolved": "17%"}}}, "atoms_in_the_cell": {"Ga": 14, "In": 2, "O": 53, "Zn": 29}, "density_g_per_cm3": 5.697, "youngs_modulus_gpa": 114.14, "mean_coordination": 4.4, "mean_bond_length_angstrom": 1.962, "formation_energy_ev_per_atom": -1.742, "static_dielectric_constant": 13.144, "refractive_index": 2.075, "bulk_modulus_gpa": 114.654, "shear_modulus_gpa": 42.779, "electronic_dielectric_constant": 4.101, "hse06_gap_between_levels_at_gamma_ev": 2.617, "failures": [], "structure_from_the_learned_potential": {"cubic_cell_side_angstrom": 10.482, "positions_angstrom": {"Ga": [[3.612, 4.324, 2.894], [8.638, 7.539, 8.429], [10.369, 1.849, 3.822], [5.336, 3.147, 0.744], [6.981, 8.47, 0.816], [8.462, 5.09, 6.28], [6.851, 3.937, 8.806], [10.32, 10.444, 9.375], [3.476, 4.309, 8.252], [10.089, 5.037, 8.8], [4.305, 9.152, 2.644], [5.775, 8.997, 8.492], [7.194, 2.008, 5.773], [5.028, 1.695, 8.024]], "In": [[5.076, 4.274, 5.469], [4.319, 6.364, 10.481]], "O": [[9.197, 5.256, 4.553], [3.154, 2.548, 7.705], [8.977, 0.712, 3.458], [4.136, 2.588, 2.303], [1.809, 10.408, 9.187], [6.842, 2.087, 8.506], [0.641, 4.244, 7.542], [2.757, 0.125, 5.694], [6.403, 9.743, 10.076], [5.419, 2.356, 6.315], [0.219, 9.28, 5.602], [4.573, 7.982, 5.764], [9.315, 6.701, 6.855], [3.513, 5.322, 6.72], [10.034, 4.457, 0.086], [0.771, 2.615, 5.246], [8.281, 4.935, 8.307], [7.097, 3.721, 0.168], [9.356, 1.108, 0.094], [2.493, 7.473, 0.51], [10.478, 0.871, 7.662], [1.862, 7.931, 7.468], [2.547, 5.276, 9.523], [8.154, 9.025, 2.048], [5.163, 4.661, 8.937], [1.619, 2.483, 0.481], [10.317, 6.851, 2.381], [7.194, 7.836, 4.234], [4.488, 7.756, 8.994], [4.556, 5.688, 3.851], [3.528, 10.277, 1.368], [6.305, 1.516, 1.29], [0.189, 9.357, 0.541], [9.213, 9.289, 8.453], [10.27, 6.809, 9.369], [4.421, 1.994, 9.878], [4.916, 10.367, 7.629], [3.222, 3.578, 4.665], [9.895, 3.305, 2.726], [6.996, 7.994, 7.642], [6.667, 2.912, 4.134], [5.351, 7.882, 1.654], [1.462, 6.223, 4.865], [7.904, 7.169, 10.322], [1.183, 0.743, 3.003], [1.991, 5.044, 2.314], [4.646, 4.814, 1.278], [6.651, 5.415, 6.046], [7.554, 0.213, 5.775], [7.584, 5.602, 2.401], [8.521, 3.161, 6.262], [2.771, 8.409, 3.388], [5.322, 10.226, 3.784]], "Zn": [[6.067, 6.567, 3.053], [2.648, 2.006, 5.639], [9.785, 7.618, 0.69], [8.101, 3.993, 3.428], [9.593, 10.378, 1.825], [10.236, 2.582, 6.942], [8.202, 5.272, 0.633], [10.124, 2.671, 0.887], [6.462, 7.348, 5.932], [8.741, 6.95, 3.509], [0.335, 5.059, 3.458], [5.704, 1.565, 3.15], [9.196, 10.124, 6.633], [0.444, 7.398, 6.086], [3.675, 7.234, 7.314], [1.677, 7.144, 9.196], [1.721, 4.579, 5.871], [1.601, 9.925, 7.179], [3.274, 6.947, 4.707], [2.152, 9.37, 0.313], [7.532, 1.497, 10.24], [2.552, 1.525, 1.941], [2.405, 1.753, 9.359], [1.591, 4.453, 0.516], [1.538, 9.812, 4.292], [4.609, 9.953, 5.691], [7.584, 9.784, 3.959], [1.739, 7.11, 2.282], [5.018, 0.377, 0.332]]}}, "structure_relaxed_by_dft": {"cubic_cell_side_angstrom": 10.481, "positions_angstrom": {"Ga": [[3.609, 4.327, 2.888], [8.637, 7.531, 8.432], [10.362, 1.857, 3.829], [5.335, 3.139, 0.748], [6.98, 8.466, 0.817], [8.465, 5.085, 6.281], [6.844, 3.943, 8.805], [10.331, 10.433, 9.38], [3.465, 4.316, 8.242], [10.097, 5.038, 8.798], [4.306, 9.15, 2.651], [5.777, 9.004, 8.494], [7.192, 2.005, 5.774], [5.016, 1.696, 8.018]], "In": [[5.073, 4.272, 5.456], [4.316, 6.365, 0.004]], "O": [[9.196, 5.255, 4.554], [3.144, 2.546, 7.694], [8.954, 0.726, 3.464], [4.132, 2.583, 2.307], [1.829, 10.395, 9.183], [6.836, 2.088, 8.499], [0.661, 4.238, 7.545], [2.761, 0.116, 5.681], [6.417, 9.757, 10.075], [5.41, 2.356, 6.308], [0.202, 9.274, 5.586], [4.572, 7.982, 5.762], [9.317, 6.699, 6.857], [3.518, 5.331, 6.703], [10.029, 4.454, 0.091], [0.775, 2.623, 5.253], [8.285, 4.934, 8.306], [7.1, 3.712, 0.17], [9.357, 1.108, 0.089], [2.502, 7.47, 0.516], [0.009, 0.857, 7.656], [1.866, 7.931, 7.459], [2.547, 5.283, 9.523], [8.171, 9.015, 2.045], [5.158, 4.681, 8.931], [1.616, 2.49, 0.475], [10.315, 6.855, 2.384], [7.196, 7.841, 4.239], [4.487, 7.76, 9.004], [4.557, 5.692, 3.854], [3.527, 10.282, 1.377], [6.305, 1.506, 1.294], [0.199, 9.358, 0.552], [9.211, 9.285, 8.457], [10.275, 6.812, 9.379], [4.42, 1.999, 9.876], [4.902, 10.364, 7.627], [3.216, 3.577, 4.664], [9.895, 3.312, 2.723], [6.994, 7.993, 7.639], [6.657, 2.93, 4.137], [5.346, 7.879, 1.648], [1.453, 6.217, 4.855], [7.894, 7.156, 10.315], [1.169, 0.744, 2.997], [1.989, 5.048, 2.311], [4.651, 4.816, 1.277], [6.648, 5.404, 6.051], [7.538, 0.204, 5.788], [7.586, 5.609, 2.399], [8.533, 3.151, 6.262], [2.77, 8.403, 3.392], [5.334, 10.224, 3.785]], "Zn": [[6.069, 6.571, 3.059], [2.652, 1.996, 5.629], [9.781, 7.624, 0.697], [8.1, 3.996, 3.421], [9.589, 10.385, 1.833], [10.248, 2.576, 6.959], [8.206, 5.266, 0.634], [10.118, 2.669, 0.888], [6.456, 7.338, 5.934], [8.743, 6.956, 3.518], [0.327, 5.06, 3.446], [5.702, 1.572, 3.154], [9.186, 10.116, 6.635], [0.448, 7.392, 6.082], [3.686, 7.236, 7.32], [1.679, 7.159, 9.194], [1.724, 4.566, 5.852], [1.609, 9.924, 7.174], [3.264, 6.943, 4.718], [2.168, 9.364, 0.314], [7.531, 1.493, 10.235], [2.544, 1.524, 1.937], [2.394, 1.756, 9.35], [1.576, 4.467, 0.514], [1.533, 9.8, 4.283], [4.623, 9.954, 5.688], [7.586, 9.782, 3.963], [1.738, 7.11, 2.285], [5.012, 0.374, 0.331]]}}, "run_times": ["r²SCAN response to a field in our DFT code, 4 runs (96 to 98 atoms): 24 to 29 s each on one H100."]}